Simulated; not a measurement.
{"material": "amorphous SiO₂/largely crystalline HfO₂ with an oxide layer of 50% Sn and 50% W, at 10.9×10¹⁴ cations/cm²", "family": "thinner and thicker dipole layers between amorphous silica and largely crystalline hafnia", "design": {"dopant": "W", "codopant": "Sn", "share": 50, "cations": 12}, "added_cations_1e14_per_cm2": {"Sn": 5.44, "W": 5.44}, "method": "Learned potentials made this structure. NEP89 quenched the two films, and PET-MAD relaxed them, and then, with every mass set to 25 u, melted the middle of the stack at 5000 K, held it at 3200 K for 4.5 ps, cooled it to 1400 K in 9 ps and then to 100 K, and relaxed it. r²SCAN at 500 eV (PAW, Γ point, dipole correction) then relaxed it for up to 12 steps, towards 0.12 eV/Å. Atoms tagged 0 stayed where the potentials put them, and those tagged 2 moved as one body. The undoped stacks' and crystalline oxides' values were calculated beforehand in the DFT code, with the same PAW files. A threshold shift is the vacuum step of a blank, which is the same stack with a layer of HfO₂, less this stack's. The blank's layer has as many cations as this one. What HSE06 adds to the blank is taken from a blank with eight. No cell was tested for whether bonds still join the silica to the hafnia.", "check_against_measurements": "At this dose the method failed its check. With La, Al and Y, mean shifts from the blank were 0.37 V off, where predicting no shift gives 0.29, though the three came out in the measured order. From the stack with no layer, which wasn't the check's zero, they were 0.20 V off. The measured values were interpolated or scaled from other doses, and the other elements and quantities are unchecked at this one. No measured shift was compared for Sn. No measured shift was compared for W.", "limits": "There is no silicon channel, gate metal or fixed charge, and the layer was put at the interface by hand. The potentials have no explicit long-range electrostatics. PET-MAD's energies favour large dipoles more than r²SCAN's do, so it probably exaggerates differences between layers. The slab's free faces can set its gap. The melt's height is fixed by an assumed volume for each oxide, which the added thickness mostly repeats.", "note": "This is one small glass. Its step scatters from glass to glass by 0.6 to 1.2 V, depending on the layer, so only the mean of many is a prediction. A state's shares are as the DFT code divides it among the atoms, and another division would give other shares.", "zero_of_the_shifts": "The blank only adds HfO₂ to HfO₂, which should shift nothing, yet its vacuum step lies 0.41 ± 0.05 V from that of the stack with no layer, for an unknown cause. So the zero of these shifts is unsure by about that much, and those from the blank were mostly more negative than the measured ones.", "threshold_shift_of_all_cells_V": {"mean": -0.424, "standard_error": 0.084, "cells": 115, "mean_from_the_stack_with_no_layer": -0.031}, "r2SCAN": {"vacuum_step_hafnia_less_silica_eV": -1.629, "slab_gap_eV": 2.697, "highest_filled_state_shares": {"O": 0.95, "Si": 0.05, "Hf": 0.0, "Sn": 0.0, "W": 0.0}, "lowest_empty_state_shares": {"O": 0.38, "Si": 0.0, "Hf": 0.05, "Sn": 0.02, "W": 0.55}, "threshold_shift_V": -0.693, "largest_force_left_eV_per_angstrom": 1.272, "dopants": {"Sn": {"effective_coordination_number": 4.82, "oxygen_bond_angstrom": 2.004, "share_of_its_oxygens_on_Si": 0.41, "share_of_its_oxygens_on_Hf": 0.14}, "W": {"effective_coordination_number": 4.75, "oxygen_bond_angstrom": 1.855, "share_of_its_oxygens_on_Si": 0.0, "share_of_its_oxygens_on_Hf": 0.46}}, "Si_O_Si_bridges": 44, "oxygens_on_one_Si": 9, "O_O_bonds": 0}, "structure_from_the_learned_potentials": {"cell_angstrom": [10.5, 10.5, 32.0], "elements": "O O O O O Si Si O Si Si Si Si O O O O O O Si O O O Si O Si Si O Si Si O O O O O O Si O O O O Si O O O O Si Si Si O O O Si Si Si O O O O O O O Si O O O Si O O Si Si O O Hf Hf O Hf Hf O Hf O O O O O Hf O O O O Hf O O Hf Hf Hf Hf Hf O Hf O O Hf Hf O O O O O O O O Hf O O Hf O Hf O O O O O Hf O O Hf O O O O O Hf O O O O Hf O Hf O O O Hf O Sn W O O O O W O O O Sn O O O O O O O O O O O O O Sn W O O Sn W O O Sn O W O Sn O W O O O", "tags": "111000101010110100111100010011000101110011101011010100111101110001110000212121122211121111122121111122212111222222222221211111122122211121121222111111111111111111111111111111111111111111", "positions_angstrom": [[7.327, 1.959, 11.732], [1.001, 7.983, 9.55], [7.674, 7.238, 12.314], [3.056, 2.138, 5.44], [9.836, 2.84, 7.732], [6.588, 8.017, 8.689], [8.479, 5.961, 11.65], [6.633, 6.939, 7.485], [2.608, 8.221, 9.445], [5.746, 5.693, 6.997], [4.429, 3.208, 13.4], [9.728, 3.36, 6.178], [8.874, 0.044, 10.667], [2.861, 7.519, 13.725], [7.892, 8.933, 8.535], [1.799, 1.186, 12.08], [4.562, 0.267, 6.607], [6.863, 2.815, 7.672], [6.394, 8.022, 11.696], [1.48, 3.702, 11.272], [5.69, 3.948, 12.623], [6.336, 7.447, 10.168], [1.737, 2.535, 6.273], [1.404, 1.349, 7.349], [3.181, 6.99, 6.852], [0.4, 6.523, 10.024], [0.522, 5.616, 8.682], [4.098, 9.515, 7.474], [8.815, 1.046, 11.935], [3.92, 0.218, 10.832], [2.936, 9.624, 8.625], [5.341, 8.984, 8.363], [10.031, 4.957, 6.303], [9.065, 0.179, 13.247], [1.696, 6.51, 6.451], [0.882, 2.246, 11.268], [3.191, 8.147, 10.955], [10.303, 7.672, 13.56], [3.284, 7.019, 8.487], [5.412, 4.876, 8.358], [3.289, 0.634, 12.294], [0.677, 1.692, 9.773], [4.812, 2.999, 14.933], [1.871, 3.975, 7.042], [2.955, 3.723, 13.225], [6.883, 3.196, 6.078], [10.264, 6.048, 13.968], [2.013, 4.886, 12.324], [3.531, 8.483, 6.351], [3.429, 5.698, 11.966], [0.426, 2.668, 5.318], [3.572, 7.255, 12.276], [5.512, 3.273, 8.473], [0.095, 1.511, 8.305], [9.305, 6.564, 10.401], [7.595, 4.704, 11.024], [1.135, 6.068, 11.35], [9.22, 5.332, 12.922], [6.562, 4.777, 5.948], [6.84, 0.675, 9.235], [6.918, 1.28, 14.486], [8.259, 10.38, 9.158], [9.449, 0.382, 8.207], [4.343, 6.039, 6.272], [8.344, 2.953, 5.47], [6.621, 3.506, 11.41], [5.67, 2.953, 10.113], [5.135, 7.59, 12.569], [0.892, 5.282, 7.143], [4.426, 1.811, 6.23], [4.299, 2.592, 7.654], [5.72, 2.302, 5.382], [7.393, 1.733, 26.252], [0.34, 2.733, 22.482], [2.14, 0.59, 26.672], [0.443, 7.843, 22.566], [3.892, 1.74, 26.252], [5.654, 9.381, 23.041], [9.169, 10.5, 21.271], [2.137, 5.844, 26.68], [0.389, 2.993, 24.673], [9.14, 8.283, 26.621], [0.424, 9.251, 21.159], [2.684, 6.01, 18.93], [3.827, 2.746, 22.547], [5.644, 0.59, 26.675], [4.057, 6.58, 21.072], [8.95, 5.647, 19.408], [2.121, 1.557, 22.729], [7.44, 2.704, 22.528], [9.145, 9.328, 23.011], [0.387, 5.519, 24.865], [3.887, 6.994, 26.25], [2.102, 0.032, 21.321], [9.14, 9.651, 25.143], [5.713, 5.466, 21.483], [7.396, 8.014, 22.606], [5.613, 4.139, 23.036], [0.067, 2.916, 19.039], [7.439, 4.182, 21.157], [9.137, 5.842, 26.683], [0.389, 1.736, 26.253], [5.641, 9.654, 25.147], [5.617, 1.637, 22.648], [5.639, 5.846, 26.679], [3.912, 9.446, 21.175], [9.172, 4.183, 23.006], [2.098, 4.108, 22.715], [7.392, 0.268, 24.855], [5.639, 3.032, 26.627], [9.141, 3.028, 26.635], [2.139, 9.657, 25.143], [2.136, 8.285, 26.616], [0.389, 8.245, 24.663], [7.39, 6.99, 26.252], [0.389, 0.272, 24.857], [9.139, 4.4, 25.16], [7.399, 2.991, 24.674], [5.636, 8.286, 26.622], [8.338, 7.474, 17.537], [3.89, 8.246, 24.663], [10.414, 4.278, 17.705], [2.349, 5.458, 20.912], [7.362, 9.373, 21.177], [2.148, 9.346, 23.03], [5.658, 0.076, 21.305], [6.197, 1.858, 16.961], [7.394, 8.24, 24.665], [3.889, 5.518, 24.867], [0.365, 8.259, 18.152], [3.893, 0.272, 24.859], [5.64, 4.406, 25.157], [2.142, 3.031, 26.627], [10.048, 3.761, 20.829], [9.155, 1.558, 22.738], [0.385, 1.316, 20.818], [0.388, 6.992, 26.249], [7.462, 1.346, 20.855], [3.914, 7.994, 22.578], [9.138, 0.585, 26.673], [9.136, 6.797, 22.63], [7.392, 5.518, 24.866], [2.137, 4.404, 25.156], [3.892, 2.993, 24.67], [5.669, 3.874, 16.427], [9.02, 5.437, 21.169], [9.811, 9.555, 16.047], [7.374, 6.585, 21.08], [5.929, 0.076, 19.251], [2.093, 9.98, 16.111], [9.359, 8.953, 17.742], [7.646, 0.015, 17.262], [1.152, 5.29, 13.714], [9.883, 2.238, 11.919], [9.133, 9.026, 14.251], [3.47, 1.53, 17.754], [4.137, 4.097, 20.947], [5.906, 2.781, 19.239], [9.677, 6.061, 15.468], [0.675, 1.36, 17.758], [4.195, 4.205, 17.82], [7.486, 4.342, 16.899], [4.517, 1.736, 12.607], [3.315, 10.109, 13.482], [6.581, 9.621, 11.785], [2.193, 6.843, 22.59], [1.944, 3.492, 19.737], [3.795, 1.466, 20.774], [8.975, 5.526, 17.243], [6.552, 0.161, 15.723], [2.226, 10.02, 19.198], [9.088, 9.959, 19.24], [3.83, 2.895, 19.283], [6.992, 1.44, 18.69], [4.935, 5.726, 16.121], [7.294, 9.13, 14.97], [5.79, 0.692, 10.891], [5.36, 6.712, 18.7], [4.042, 6.304, 17.675], [5.675, 6.859, 22.937], [3.384, 8.868, 15.017], [0.363, 6.142, 21.115], [2.129, 0.364, 17.664], [8.665, 2.146, 18.736], [3.481, 7.794, 16.757], [4.858, 10.049, 15.767]]}, "structure_after_r2SCAN": {"cell_angstrom": [10.5, 10.5, 32.0], "elements": "O O O O O Si Si O Si Si Si Si O O O O O O Si O O O Si O Si Si O Si Si O O O O O O Si O O O O Si O O O O Si Si Si O O O Si Si Si O O O O O O O Si O O O Si O O Si Si O O Hf Hf O Hf Hf O Hf O O O O O Hf O O O O Hf O O Hf Hf Hf Hf Hf O Hf O O Hf Hf O O O O O O O O Hf O O Hf O Hf O O O O O Hf O O Hf O O O O O Hf O O O O Hf O Hf O O O Hf O Sn W O O O O W O O O Sn O O O O O O O O O O O O O Sn W O O Sn W O O Sn O W O Sn O W O O O", "tags": "111000101010110100111100010011000101110011101011010100111101110001110000212121122211121111122121111122212111222222222221211111122122211121121222111111111111111111111111111111111111111111", "positions_angstrom": [[7.37, 1.982, 11.689], [1.014, 7.99, 9.58], [7.722, 7.299, 12.327], [3.056, 2.138, 5.44], [9.836, 2.84, 7.732], [6.588, 8.017, 8.689], [8.495, 5.972, 11.623], [6.633, 6.939, 7.485], [2.616, 8.221, 9.424], [5.746, 5.693, 6.997], [4.48, 3.142, 13.387], [9.728, 3.36, 6.178], [8.87, 0.03, 10.652], [2.79, 7.422, 13.539], [7.892, 8.933, 8.535], [1.814, 1.083, 12.075], [4.562, 0.267, 6.607], [6.863, 2.815, 7.672], [6.381, 8.009, 11.678], [1.541, 3.606, 11.266], [5.75, 3.899, 12.65], [6.374, 7.412, 10.165], [1.737, 2.535, 6.273], [1.404, 1.349, 7.349], [3.181, 6.99, 6.852], [0.416, 6.521, 10.018], [0.522, 5.616, 8.682], [4.098, 9.515, 7.474], [8.816, 1.03, 11.918], [3.937, 0.206, 10.74], [2.936, 9.624, 8.625], [5.341, 8.984, 8.363], [10.031, 4.957, 6.303], [8.954, 0.105, 13.209], [1.696, 6.51, 6.451], [0.906, 2.166, 11.284], [3.272, 8.12, 10.894], [10.333, 7.581, 13.389], [3.284, 7.019, 8.487], [5.412, 4.876, 8.358], [3.323, 0.567, 12.216], [0.652, 1.659, 9.783], [4.848, 2.831, 14.903], [1.871, 3.975, 7.042], [3.037, 3.727, 13.218], [6.883, 3.196, 6.078], [10.314, 5.983, 13.866], [2.068, 4.818, 12.275], [3.531, 8.483, 6.351], [3.473, 5.61, 11.805], [0.426, 2.668, 5.318], [3.607, 7.159, 12.161], [5.512, 3.273, 8.473], [0.095, 1.511, 8.305], [9.321, 6.606, 10.4], [7.558, 4.762, 10.996], [1.154, 5.982, 11.304], [9.212, 5.274, 12.868], [6.562, 4.777, 5.948], [6.84, 0.68, 9.22], [6.555, 0.932, 14.172], [8.254, 10.382, 9.142], [9.449, 0.382, 8.207], [4.343, 6.039, 6.272], [8.344, 2.953, 5.47], [6.644, 3.518, 11.393], [5.686, 2.959, 10.11], [5.162, 7.484, 12.547], [0.892, 5.282, 7.143], [4.426, 1.811, 6.23], [4.299, 2.592, 7.654], [5.72, 2.302, 5.382], [7.487, 1.257, 26.079], [0.457, 2.3, 22.316], [2.234, 0.114, 26.498], [0.534, 7.428, 22.372], [3.987, 1.264, 26.078], [5.762, 8.923, 22.857], [9.278, 10.122, 21.128], [2.231, 5.368, 26.506], [0.484, 2.517, 24.5], [9.234, 7.807, 26.448], [0.486, 8.816, 20.923], [2.662, 5.751, 18.773], [3.918, 2.297, 22.378], [5.739, 0.114, 26.502], [4.207, 6.156, 20.874], [9.057, 5.23, 19.245], [2.24, 1.104, 22.589], [7.526, 2.268, 22.361], [9.258, 8.862, 22.836], [0.482, 5.043, 24.692], [3.982, 6.518, 26.076], [2.194, -0.386, 21.142], [9.235, 9.175, 24.97], [5.815, 5.009, 21.363], [7.48, 7.593, 22.432], [5.715, 3.665, 22.876], [0.12, 2.745, 18.795], [7.538, 3.762, 21.004], [9.232, 5.366, 26.509], [0.484, 1.26, 26.079], [5.736, 9.178, 24.973], [5.715, 1.179, 22.448], [5.734, 5.37, 26.506], [4.021, 9.02, 21.038], [9.267, 3.744, 22.84], [2.181, 3.656, 22.565], [7.487, -0.208, 24.681], [5.734, 2.556, 26.453], [9.235, 2.552, 26.462], [2.234, 9.181, 24.97], [2.231, 7.809, 26.442], [0.483, 7.769, 24.489], [7.485, 6.514, 26.078], [0.483, -0.204, 24.684], [9.234, 3.924, 24.987], [7.494, 2.515, 24.5], [5.73, 7.81, 26.448], [8.673, 7.353, 17.551], [3.985, 7.77, 24.49], [10.571, 4.076, 17.419], [2.463, 5.062, 20.707], [7.476, 8.974, 21.021], [2.207, 8.88, 22.839], [5.748, -0.366, 21.096], [6.308, 1.56, 16.788], [7.489, 7.764, 24.492], [3.983, 5.042, 24.693], [0.536, 8.788, 17.799], [3.988, -0.204, 24.686], [5.734, 3.93, 24.984], [2.236, 2.555, 26.454], [10.124, 3.336, 20.677], [9.236, 1.123, 22.59], [0.495, 0.896, 20.71], [0.482, 6.516, 26.076], [7.581, 0.974, 20.66], [4.019, 7.549, 22.397], [9.233, 0.109, 26.5], [9.215, 6.34, 22.472], [7.486, 5.042, 24.692], [2.231, 3.928, 24.982], [3.986, 2.517, 24.496], [5.75, 3.651, 16.407], [9.108, 5.02, 21.026], [9.712, 9.313, 15.673], [7.447, 6.164, 20.902], [6.058, -0.343, 19.06], [2.042, 9.88, 15.874], [9.346, 9.018, 17.451], [7.775, -0.203, 16.987], [1.182, 5.195, 13.648], [9.925, 2.182, 11.974], [8.928, 8.788, 13.914], [3.268, 1.273, 17.565], [4.216, 3.67, 20.802], [5.963, 2.299, 19.073], [9.736, 6.024, 15.367], [0.545, 1.019, 17.74], [4.354, 3.997, 17.845], [7.536, 4.317, 16.688], [4.514, 1.719, 12.511], [3.483, 10.007, 13.367], [6.536, 9.599, 11.757], [2.298, 6.41, 22.376], [2.023, 3.168, 19.558], [3.87, 1.062, 20.601], [9.111, 5.346, 17.106], [6.422, -0.037, 15.555], [2.501, 9.723, 19.083], [8.911, 9.957, 19.039], [3.904, 2.485, 19.099], [7.189, 1.023, 18.57], [4.896, 5.462, 15.996], [7.186, 8.905, 14.838], [5.797, 0.704, 10.874], [5.221, 6.804, 18.372], [3.96, 6.122, 17.469], [5.771, 6.404, 22.809], [3.283, 8.722, 14.872], [0.441, 5.727, 20.948], [1.984, -0.001, 17.568], [8.673, 2.101, 18.526], [3.197, 7.473, 16.486], [4.807, 9.695, 15.793]]}, "run_times": ["melt and quench of 2 cells with the learned potential PET-MAD, 64 runs (186 atoms): 2,515 to 9,291 s each on 4 vCPUs (AMD EPYC, Intel Xeon).", "r²SCAN relaxation, 127 runs (186 atoms): 167 to 864 s each on 16 vCPUs (AMD EPYC, Intel Xeon).", "HSE06 single point, 4 runs (186 atoms): 613 to 890 s each on 16 vCPUs (AMD EPYC)."]}